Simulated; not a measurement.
{"formula": "Sc2ZrSnC", "space_group": "P4/mmm", "property": "orbital make-up of the electronic states", "method": {"name": "r²SCAN, with Löwdin's projections of the states", "program": "our DFT code", "known_error": "In our tests on 61 crystals, our DFT code and VASP agreed within 0.05 eV on a centre and 1 point on a share nine times in ten, but another choice of orbitals often changes a share by 10 to 60% of itself, and typically moves a centre by 0.1 eV, or by 0.3 for an early metal's d and 0.7 for a metal's p."}, "notes": ["Our DFT code projects the states on free atoms' orbitals, made orthogonal by Löwdin's method, and our own script averages over energy, so counts and shares are approximate.", "A shell's centre is the mean energy of the middle 80% of its filled states, over all its element's atoms, and its marks are the means around their 10% and 90% points. Its count includes its share of the bonds, so a formally empty shell has one too.", "Energies are from the Fermi level, and states are counted down to −17 eV. A shell may have gaps between its marks, so its centre is a mean and needn't be a level. Weight in a distant band can pull a mark far out, and the centre too.", "Densities of states are of both spins, and are converged to about 5%, except beside narrow peaks and in dips. Those at the Fermi level are averaged over about 0.1 eV, so beside a steep edge they take in its tail.", "The rest of the states lies in shells that aren't named, such as most elements' outer s, or in no orbital, as between the atoms. Most metals' empty p shells aren't projected on, so their neighbours' counts and shares take in part of that weight.", "The d shell of Sc is wide enough to take in part of the neighbours' states, so its weight in the filled states and at the Fermi level can be too high.", "These states are calculated without spin–orbit coupling, which would split Sn 5p."], "structure": {"cell": {"a": 4.516, "c": 4.562}, "sites": [["Sc", "2e", 0, 0.5, 0.5], ["Zr", "1a", 0, 0, 0], ["Sn", "1c", 0.5, 0.5, 0], ["C", "1b", 0, 0, 0.5]], "relaxed_in": "r²SCAN", "starting_structure": "a calculated one from the Alexandria database"}, "values": {"filled_shells": {"Sc 3d": {"electrons_per_atom": 1.9, "centre_eV": -2.44, "lower_mark_eV": null, "upper_mark_eV": -0.3}, "Zr 4d": {"electrons_per_atom": 3.1, "centre_eV": -2.59, "lower_mark_eV": null, "upper_mark_eV": -0.3}, "Sn 5s": {"electrons_per_atom": 1.4, "centre_eV": -8.33, "lower_mark_eV": -8.7, "upper_mark_eV": -7.2}, "Sn 5p": {"electrons_per_atom": 3.3, "centre_eV": -3.02, "lower_mark_eV": -4.6, "upper_mark_eV": -2.2}, "C 2p": {"electrons_per_atom": 3.4, "centre_eV": -3.27, "lower_mark_eV": -4.7, "upper_mark_eV": -2.2}}, "states_at_the_fermi_level_per_eV_per_atom": 0.52, "mean_states_per_eV_per_atom_in_ranges_from_the_fermi_level": {"−1.5 to 0 eV": 0.28, "−0.3 to 0 eV": 0.48, "0 to 0.3 eV": 0.57, "0 to 1.5 eV": 0.94}, "shares_at_the_fermi_level_percent": {"Sc 3d": 55, "Zr 4d": 36, "C 2p": 2, "Sn 5p": 1, "the rest": 6}, "states_at_the_fermi_level_per_eV_per_atom_of_its_element": {"Sc 3d": 0.71, "Zr 4d": 0.93, "Sn 5s": 0.002, "Sn 5p": 0.021, "C 2p": 0.053}}, "ground_state": {"method": "r²SCAN", "program": "our DFT code", "energy_above_hull_meV_per_atom": 57, "magnetic_order": "none"}, "notes_on_the_results": {"notes": ["Part of Sc 3d lies far down, among the s bands, which pull its lower mark down to −6.7 eV, so that isn't given as a value.", "Part of Zr 4d lies far down, among the s bands, which pull its lower mark down to −6.7 eV, so that isn't given as a value.", "Within 1.5 eV of the Fermi level the density of states, per eV and atom and averaged over about 0.1 eV, is highest (2.02) at +1.00 eV. It stays above half of that from +0.78 to +1.23 eV. Within 1.5 eV of the Fermi level it is lowest (0.071) at −1.35 eV."]}, "run_times": {"this_property": ["Our DFT code, r²SCAN single point with density of states (5 atoms, 8×8×8 k-mesh, 15×15×15 k-mesh for the density of states): 28 s on 4 vCPUs (AMD EPYC)."]}}